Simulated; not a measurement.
{"step": "RhCl3* → RhCl2* + Cl*", "covered_by": "Si*, 10 in the cell, or 9.9 a nm²", "face": "Rh(111)", "about": "Part of a network of reactions for the thermal atomic layer deposition of Rh on itself. The slab was cut from the crystal at rev-vdW-DF2's lattice (a = 3.811 Å), and is 6.6 Å thick, with its lowest 50% of atoms held. In rev-vdW-DF2's tests of this slab with Cl, CO and an adatom, a finer k-mesh than the energies' moved an energy of adsorption by up to 0.01 eV (0.6%), a wider cell (where the site was the same) by 0.04 eV (2.1%), and more held layers by 0.06 eV (3.0%), where the percentages are of those energies' mean size. The clean slab has no moment in rev-vdW-DF2, but r²SCAN+rVV10 has a magnetic state that is 3 meV an atom lower, which isn't used.", "method": "Plane-wave PAW DFT in our DFT code. rev-vdW-DF2 made the structures and vibrations, from starts that learned potentials proposed, and r²SCAN+rVV10, optB88-vdW and RPBE are single points on those structures. optB88-vdW is close kin to rev-vdW-DF2, so their agreement shows little. RPBE has no dispersion, so it binds large fragments too weakly, to the slab and to each other. A star marks what is adsorbed. Energies are electronic, with no zero-point energy unless they say so. PET-MAD ran with D3 dispersion. The slab is Rh64, with its lowest 32 atoms held, in a cell of 1.01 nm² by 22.5 Å, with a dipole correction. Its k-mesh is 2×2 shifted for structures and 3×3 shifted for energies, which are extrapolated from a Gaussian smearing of 0.2 eV. Each energy had a search for lower electronic states. rev-vdW-DF2's also tested for a magnet, and the other methods have spin only where it found one. In a bond or a structure the slab's atoms are marked (s) and the layer's (l), and z is from the slab's highest atom under the layer alone. Atoms count as bonded within 1.22 times the sum of their covalent radii plus 0.1 Å, and hollows of different stacking aren't told apart. Wavenumbers are with the slab held still, so by the reduced mass the stretch of a bond to one of its atoms is too low, by up to about half where that atom is much the lighter. The layer is held still too, so the stretch of a heavy atom's bond to one of its light atoms can be several times too low. The layer serves as the surface. Its atoms stay near their places in the lowest arrangement found in which all touch the slab, and none of the slab's moves by over about 1.8 Å. Each energy is taken against that layer alone. Whatever the equation names is added to the whole layer. Whether such a layer would form, or last at a process's temperature, isn't tested here. Each reactant and product is at its lowest found, in a cell of its own with the whole layer.", "the_layer_alone_in_rev-vdW-DF2": {"copies_by_their_bonds": {"Si to 3 Rh": 10}, "contacts_of_bonding_length_between_copies": {"Si–Si": 10}}, "search": "The learned potential PET-MAD began 18 scans and 40 guesses with the bonds half made, and refined the lowest. DFT tried 2 of its lowest paths, and a lower one may exist. Moves between sites are taken to be faster than the step.", "known_errors": ["Against 15 barriers of small molecules on Ru, Rh, Ir and NiAl, derived from measurements (three are those of functionals that match molecular beams, one of them RPBE), the mean absolute error was 0.41 eV (46% of the mean size) in rev-vdW-DF2, 0.50 (55%) in r²SCAN+rVV10, 0.35 (39%) in optB88-vdW and 0.16 (18%) in RPBE. On average rev-vdW-DF2 put the 7 from the gas 0.56 eV (77%) too low, the 5 splittings on the surface 0.29 eV (31%) too low and the 3 recombinations 0.28 eV (22%) too high. In rev-vdW-DF2, 29 differences between them of over 0.2 eV (0.87 on average) were 58% off, and 86% had the right sign. So rev-vdW-DF2 missed our pass mark (0.2 eV and 25%, with differences under 50% off and 85% right in sign). RPBE met it. Trends between faces are barely tested. No measured case had a halogen, a precursor or a large ligand, or was on Mo or a silicide.", "In all 26 whole reactions that were checked against tabulated enthalpies (of metal halides, carbonyls and RuO₄), all four methods put the way from the gaseous precursor to the film too far uphill, by a mean 1.6 to 1.9 eV a molecule (47% to 57% of the mean size). Their spread doesn't show this error, and how it's shared among the steps is unknown.", "That check is of clean faces. Among spectators only two values were checked, water's binding among O on Ru and CO's barrier to burning among O on Rh (with 0.44 of a layer, against the measured 0.5), and the mean absolute error was 0.18 eV (20% of the mean size) in rev-vdW-DF2, 0.33 (37%) in r²SCAN+rVV10, 0.18 (21%) in optB88-vdW and 0.27 (30%) in RPBE. These are too few for a pass.", "A lower arrangement may exist. A fragment that is no step's reactant has seldom had such a start.", "Of 161 random states and tops on covered faces, a search twice as long from another seed found one lower by over 0.1 eV for 29 (18%), by 1.12 eV at most, and only a higher one for 25. It found one for 1 of the 2 that had none.", "In 14 random cases with no spin in the narrower cells, VASP's r²SCAN+rVV10 gave the saddles' heights over their two ends within 0.008 eV of this program's on average (1.0% of their mean size), and 0.04 eV at worst."], "outcome": "The top is a saddle that was converged on DFT's forces, with a negative curvature along its mode. DFT relaxations from its two sides gave the structures before and after it. Those could stop at 0.05 eV/Å, so either may be a shelf and no true minimum.", "top_above_the_reactants_eV": {"covered": {"rev-vdW-DF2": 0.23, "r²SCAN+rVV10": 0.28, "optB88-vdW": 0.24, "RPBE": 0.17, "range": "0.11 eV, 48% of their mean size (0.05 eV without RPBE)"}}, "top_above_the_free_molecule_eV": {"covered": {"rev-vdW-DF2": -6.32, "r²SCAN+rVV10": -6.93, "optB88-vdW": -6.2, "RPBE": -5.12, "range": "1.81 eV, 29% of their mean size (0.73 eV without RPBE)", "signs": "agree"}, "clean": {"rev-vdW-DF2": -4.56, "r²SCAN+rVV10": -5.04, "optB88-vdW": -4.51, "RPBE": -2.68}}, "rise_of_the_top_from_the_clean_face_eV": {"rev-vdW-DF2": -1.76, "r²SCAN+rVV10": -1.89, "optB88-vdW": -1.68, "RPBE": -2.44, "range": "0.76 eV, 39% of their mean size (0.21 eV without RPBE)", "signs": "agree"}, "rates": {"about": "By transition-state theory, at kT/h over the highest in free energy of the top and the two sides, with no tunnelling, diffusion or count of equivalent paths. Where two fragments meet, a constant is per site, and is to be multiplied by both coverages. The adsorbate's atoms vibrate harmonically on a rigid slab, with imaginary modes and those under 50 cm⁻¹ raised to that, which understates the entropy of what is loosely bound. They leave out the layer's own vibrations and the entropy of its arrangements. The products apart have no energy here, so no rise to them is counted.", "°C": [200, 300, 400], "forward": {"rev-vdW-DF2_zero_point_change_to_the_top_eV": -0.01, "rev-vdW-DF2_prefactor_over_the_top_at_300_°C_per_s": "1.9e+12", "log10_rate_constant_per_s": {"rev-vdW-DF2": [9.9, 10.3, 10.6], "r²SCAN+rVV10": [9.4, 9.9, 10.3], "optB88-vdW": [9.8, 10.3, 10.6], "RPBE": [10.5, 10.8, 11.1], "range": [1.1, 0.9, 0.8], "range_without_RPBE": [0.5, 0.4, 0.3]}}, "from_the_gas": {"about": "Of an ideal gas that is trapped at every collision, and then either leaves or takes this step, on 15 sites a nm².", "collisions_per_site_and_s_at_10_Pa": [5600.0, 5100.0, 4700.0], "log10_chance_per_collision": {"rev-vdW-DF2": [0.0, 0.0, 0.0], "r²SCAN+rVV10": [0.0, 0.0, 0.0], "optB88-vdW": [0.0, 0.0, 0.0], "RPBE": [0.0, 0.0, 0.0], "range": [0.0, 0.0, 0.0], "range_without_RPBE": [0.0, 0.0, 0.0]}}}, "in_rev-vdW-DF2": {"apart": {"RhCl3*": "Rh to 1 Rh and 4 Si; Cl to 1 Si (×3)"}, "along_the_path": {"before": {"eV_against_the_top_on_the_structures_mesh": -0.23, "parting_Rh1–Cl3_Å": 2.76, "bonded": "Rh to 1 Rh and 4 Si; Cl to 1 Si (×3)"}, "top": {"eV_against_the_top_on_the_structures_mesh": 0.0, "parting_Rh1–Cl3_Å": 3.46, "bonded": "Rh to 4 Si; Cl to 1 Si (×2); Cl to 2 Si"}, "after": {"eV_against_the_top_on_the_structures_mesh": -0.58, "parting_Rh1–Cl3_Å": 4.94, "bonded": "Rh to 4 Si; Cl to 1 Si (×3)"}}, "at_the_top": {"bonds_to_the_slab_Å": {"Rh1–Si(l)": [2.32, 2.34, 2.4, 2.51], "Cl2–Si(l)": [2.18], "Cl3–Si(l)": [2.38, 2.46], "Cl4–Si(l)": [2.15]}, "own_bonds_Å": {"Rh1–Cl2": 2.7, "Rh1–Cl4": 2.66}, "bader_charge_e": -2.61, "bader_charges_e": {"Rh1": -0.66, "Cl2": -0.66, "Cl3": -0.63, "Cl4": -0.66}, "work_function_eV": {"the_layer_alone": 5.16, "with_it": 4.99}, "wavenumbers_cm-1": "87i 63 69 81 99 103 126 142 196 196 272 283", "structure_Å": "Rh1 0.00 0.00 3.08; Cl2 -1.55 -2.07 3.84; Cl3 1.87 2.86 3.65; Cl4 -1.79 1.80 3.88; Si(l) -1.43 1.59 1.77; Si(l) 1.20 1.53 1.79; Si(l) 1.30 -1.34 1.71; Si(l) -1.35 -1.49 1.75; Si(l) 2.66 4.16 1.73"}}, "notes": ["On the clean face, the saddle's mode hardly changes the reacting Rh–Cl distance, so it's mainly another motion, such as a turn, a slide or an approach to the slab."], "doubts": ["Some of these results are doubtful; see the notes after them."], "notes_on_the_results": {"doubts": ["On PET-MAD 100 of 112 starts of RhCl3* broke up, so it may split as it lands. Its state is only the lowest that stayed whole."]}, "run_times": ["a search for a fragment's layers with the learned potential PET-MAD (84 atoms): 1,274 s on 16 vCPUs (AMD EPYC).", "anneals by molecular dynamics, and relaxations with a learned potential, and not DFT (74 atoms): 108 s on one shared H100.", "relaxations with a learned potential, and not DFT (74 atoms): 1 s on one shared H100.", "rev-vdW-DF2 relaxation of a slab in our DFT code, 4 runs (74 atoms): 38 to 57 s each on 16 vCPUs (AMD EPYC).", "rev-vdW-DF2 single point on a slab in our DFT code, with a search for lower electronic states, 3 runs (74 to 78 atoms): 18 to 282 s each on 16 vCPUs (AMD EPYC).", "a search for a fragment's poses with the learned potential PET-MAD (78 atoms): 1,258 s on 16 vCPUs (AMD EPYC).", "a search for a step's saddles with the learned potential PET-MAD (78 atoms): 791 s on 16 vCPUs (Intel Xeon).", "rev-vdW-DF2 search for a saddle and its ends in our DFT code, with the learned potential PET-MAD choosing the steps, 4 runs (78 atoms): 215 to 764 s each on 16 vCPUs (AMD EPYC, Intel Xeon).", "r²SCAN+rVV10 single point on a slab in our DFT code, with a search for lower electronic states, 2 runs (74 to 78 atoms): 105 to 491 s each on 16 vCPUs (AMD EPYC, Intel Xeon).", "optB88-vdW single point on a slab in our DFT code, with a search for lower electronic states, 2 runs (74 to 78 atoms): 39 to 77 s each on 16 vCPUs (AMD EPYC, Intel Xeon).", "RPBE single point on a slab in our DFT code, with a search for lower electronic states, 2 runs (74 to 78 atoms): 31 to 46 s each on 16 vCPUs (AMD EPYC).", "rev-vdW-DF2 force constants of an adsorbate by finite differences in our DFT code (78 atoms): 336 s on 16 vCPUs (AMD EPYC)."]}